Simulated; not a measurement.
{"formula": "BaPdBi", "space_group": "P6_3/mmc", "property": "Bader charges", "method": {"name": "r²SCAN+rVV10, with Bader's analysis of the density", "program": "our DFT code", "known_error": "In our tests on over 100 crystals, our DFT code's and VASP's mean charges of an element differed by 0.01 e in the median, and by about 0.3 e at most, in perchlorates, where our DFT code's match a calculation with all the electrons."}, "notes": ["A Bader charge is not an oxidation state: in a salt it's usually smaller, and in an alloy it also counts how the atoms share the space.", "Our own script averages the atoms' charges, and gives any maximum of the density on a bond between two like atoms of a non-metal or metalloid to those atoms.", "Electrons between the atoms, as in an electride, count as an atom's unless the density has a maximum there.", "The values leave out spin–orbit coupling."], "values": {"mean_charges_e": {"Ba": 1.31, "Pd": -0.72, "Bi": -0.59}, "mean_basin_volumes_Å3": {"Ba": 28.7, "Pd": 28.1, "Bi": 36.8}}, "structure": {"cell": {"a": 4.7, "c": 9.783}, "sites": [["Ba", "2a", 0, 0, 0], ["Pd", "2c", "1/3", "2/3", 0.25], ["Bi", "2d", "1/3", "2/3", 0.75]], "relaxed_in": "r²SCAN+rVV10", "starting_structure": "a calculated one from the Alexandria database"}, "ground_state": {"method": "r²SCAN+rVV10", "program": "our DFT code", "energy_above_hull_meV_per_atom": 6, "magnetic_order": "none"}, "notes_on_the_results": {"notes": ["The remaining notes are on the crystal's structure and ground state.", "The crystal lies 6 meV per atom above another structure of this formula, one built by analogy with a form of BaPdAs, in space group P-6m2."]}, "run_times": {"this_property": ["Our DFT code, r²SCAN+rVV10 single point with Bader charges (6 atoms, 605 k-points): 15 s on 4 vCPUs (AMD EPYC)."]}}